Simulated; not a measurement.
{"formula": "AuAsP2O8", "space_group": "C2/m", "property": "spin–orbit splittings at the band edges", "method": {"name": "r²SCAN with spin–orbit coupling", "program": "dft", "known_error": "In our tests on 11 semiconductors with no atom heavier than tellurium, r²SCAN's split-off energies were typically 5% under the measured ones (in Carrier and Wei, arXiv:cond-mat/0403409), while its gaps are usually too narrow, and its spin splittings have had only one test against measurement (Sakano et al., arXiv:1205.3005)."}, "notes": ["The bands, and so the gap, were made self-consistent with spin–orbit coupling, with no atom moved.", "The crystal has an inversion, which with time reversal keeps every level twofold, so no band's spins are split.", "Coordinates of k are in the reciprocal axes of the conventional cell.", "The remaining notes are on the crystal's structure and ground state.", "In our tests on compounds of Rh, Ir, Pd, Pt or Au with oxygen or a halogen, the gap in r²SCAN was typically 30 to 50% narrower than HSE06's, which may itself be too wide.", "With spin–orbit coupling a gap in r²SCAN is usually too narrow, so it needn't be nearer the real one than the gap without."], "values": {"r²SCAN_gap_without_the_coupling_eV": 2.05, "r²SCAN_gap_with_the_coupling_eV": 1.76, "valence_top_at": "zone-boundary point k = (0.5, 0.5, −0.5)", "conduction_bottom_at": "Γ", "valence_spin_splitting_meV": 0, "valence_spin_splitting_coefficient_α_eV_Å": 0, "conduction_spin_splitting_meV": 0, "conduction_spin_splitting_coefficient_α_eV_Å": 0}, "structure": {"cell": {"a": 7.888, "b": 5.004, "c": 8.444, "beta": 99.98}, "sites": [["Au", "2a", 0, 0, 0], ["As", "2c", 0, 0, 0.5], ["P", "4i", 0.3206, 0, 0.3192], ["O", "4i", 0.2163, 0, 0.4584], ["O", "4i", 0.2267, 0, 0.1517], ["O", "8j", 0.0585, 0.2512, 0.6552]], "relaxed_in": "r²SCAN", "starting_structure": "a calculated one from the Alexandria database"}, "ground_state": {"method": "r²SCAN", "program": "dft", "energy_above_hull_meV_per_atom": 49, "magnetic_order": "none"}, "notes_on_the_results": {"notes": ["Without the coupling, neither edge is a threefold level that lies clear of the other bands, so no split-off energy is given."]}, "run_times": {"this_property": ["r²SCAN+SOC single point with band energies (12 atoms, 64 k-points, with a search for the band edges over many further k-points): 10 s on 16 vCPUs (AMD EPYC)."]}}